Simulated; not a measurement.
{"formula": "AcNiPuS4", "space_group": "P-1", "property": "Bader charges", "method": {"name": "r²SCAN, with Bader's analysis of the density", "program": "our DFT code", "known_error": "In our tests on over 100 crystals, our DFT code's and VASP's mean charges of an element differed by 0.01 e in the median, and by about 0.3 e at most, in perchlorates, where our DFT code's match a calculation with all the electrons."}, "notes": ["Sites are numbered by element in the order of the structure's list, and are given only where an element's atoms differ by 0.05 e or more.", "A Bader charge is not an oxidation state: in a salt it's usually smaller, and in an alloy it also counts how the atoms share the space.", "Our own script averages the atoms' charges, and gives any maximum of the density on a bond between two like atoms of a non-metal or metalloid to those atoms.", "The values leave out spin–orbit coupling.", "The remaining notes are on the crystal's structure and ground state.", "A partly filled 5f shell has several states in r²SCAN, and a calculation can end in one that is up to 0.1 eV per atom above the lowest, with another gap and another ranking of the magnetic orders. An order of the 5f electrons can distort a crystal far more here than it really does: in our tests it strained a cubic one by 3.5%.", "r²SCAN puts the filled 5f levels of plutonium too high and the empty ones too low, so the real gap may be much wider than r²SCAN's.", "r²SCAN can choose the wrong magnetic order, or give one to a crystal that really has none."], "caution": "The crystal's structure or ground state is in some doubt; see the notes after the results.", "values": {"mean_charges_e": {"Ni": 0.58, "Ac": 2.08, "Pu": 1.87, "S": -1.13}, "charges_of_unlike_sites_e": {"S1": -1.09, "S2": -1.21, "S3": -1.14, "S4": -1.09}, "mean_basin_volumes_Å3": {"Ni": 11.7, "Ac": 23.8, "Pu": 19.6, "S": 25.3}}, "structure": {"cell": {"a": 6.243, "b": 6.446, "c": 8.177, "alpha": 71.98, "beta": 89.82, "gamma": 87.17}, "sites": [["Ni", "2i", 0.2491, 0.2433, 0.1787], ["Ac", "2i", 0.2492, 0.7453, 0.5628], ["Pu", "2i", 0.2825, 0.763, 0.0566], ["S", "2i", 0.0001, 0.0019, 0.7724], ["S", "2i", 0.2452, 0.424, 0.372], ["S", "2i", 0.2657, 0.4308, 0.905], ["S", "2i", 0.4882, 0.0157, 0.7547]], "relaxed_in": "r²SCAN", "starting_structure": "a calculated one from the Alexandria database"}, "ground_state": {"method": "r²SCAN", "program": "our DFT code", "energy_above_hull_meV_per_atom": 70, "magnetic_order": "antiferromagnetic"}, "notes_on_the_results": {"notes": ["The remaining notes are on the crystal's structure and ground state.", "The crystal's relaxation began in space group P2_1/m with 14 atoms in the primitive cell, and didn't keep that symmetry.", "The ground state's moments on plutonium are the spins alone, without the orbital moments that spin–orbit coupling brings. The real moments on plutonium, and their order, may be quite different, or they may vanish.", "The ground state's band edges weren't searched for again with spin–orbit coupling, so its gap with that may be too wide."]}, "run_times": {"this_property": ["Our DFT code, r²SCAN single point with Bader charges (28 atoms, 96 k-points, spin-polarised): 19 min on 32 vCPUs (Intel Xeon)."]}}